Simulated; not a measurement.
{"step": "HCOO* → HCO* + O*", "face": "Rh(111)", "about": "Part of a network of reactions for the thermal atomic layer deposition of Rh on itself. The slab was cut from the crystal at rev-vdW-DF2's lattice (a = 3.811 Å), and is 6.6 Å thick, with its lowest 50% of atoms held. In rev-vdW-DF2's tests of this slab with Cl, CO and an adatom, a finer k-mesh than the energies' moved an energy of adsorption by up to 0.01 eV (0.6%), a wider cell (where the site was the same) by 0.04 eV (2.1%), and more held layers by 0.06 eV (3.0%), where the percentages are of those energies' mean size. The clean slab has no moment in rev-vdW-DF2, but r²SCAN+rVV10 has a magnetic state that is 3 meV an atom lower, which isn't used.", "method": "Plane-wave PAW DFT in our DFT code. rev-vdW-DF2 made the structures and vibrations, from starts that learned potentials proposed, and r²SCAN+rVV10, optB88-vdW and RPBE are single points on those structures. optB88-vdW is close kin to rev-vdW-DF2, so their agreement shows little, and RPBE has no dispersion, so it binds large fragments too weakly. A star marks what is adsorbed. Each fragment is alone in its cell on a clean face, where a film that grows is crowded and rough. Energies are electronic, with no zero-point energy unless they say so. The slab is Rh64, with its lowest 32 atoms held, in a cell of 1.01 nm² by 22.5 Å, with a dipole correction. Its k-mesh is 2×2 shifted for structures and 3×3 shifted for energies, which are extrapolated from a Gaussian smearing of 0.2 eV. Each energy had a search for lower electronic states. rev-vdW-DF2's also tested for a magnet, and the other methods have spin only where it found one. Wavenumbers are with the slab held still, so by the reduced mass the stretch of a bond to one of its atoms is too low, by up to about half where that atom is much the lighter. Reactants and products are each at their lowest found, and apart, from runs that aren't among those timed here. Atoms count as bonded within 1.22 times the sum of their covalent radii plus 0.1 Å, and hollows of different stacking aren't told apart.", "search": "The learned potential PET-MAD began 18 scans and 40 guesses with the bonds half made, and refined the lowest, which it also tried at 24 other places. Another learned potential climbed from 32 copies of the lowest tops. DFT tried 3 of the lowest paths, and a lower one may exist. Moves between sites and conformers are taken to be faster than the step. One calculator jumped between all these structures, which is the likely cause of any warning on its trajectory's energy.", "known_errors": ["Against 15 barriers of small molecules on Ru, Rh, Ir and NiAl, derived from measurements (three are those of functionals that match molecular beams, one of them RPBE), the mean absolute error was 0.41 eV (46% of the mean size) in rev-vdW-DF2, 0.50 (55%) in r²SCAN+rVV10, 0.35 (39%) in optB88-vdW and 0.16 (18%) in RPBE. On average rev-vdW-DF2 put the 7 from the gas 0.56 eV (77%) too low, the 5 splittings on the surface 0.29 eV (31%) too low and the 3 recombinations 0.28 eV (22%) too high. In rev-vdW-DF2, 29 differences between them of over 0.2 eV (0.87 on average) were 58% off, and 86% had the right sign. So rev-vdW-DF2 missed our pass mark (0.2 eV and 25%, with differences under 50% off and 85% right in sign). RPBE met it. Trends between faces are barely tested. No measured case had a halogen, a precursor or a large ligand, or was on Mo or a silicide.", "A random 162 steps were searched again on PET-MAD alone, about three times as hard and from another seed. In rev-vdW-DF2 its top was over 0.1 eV lower (about 14% of a typical barrier) in 24, and that much higher in 11. Only 10 of the lower ones were converged saddles that lead to the products, and those were at most 0.5 eV lower.", "As a test of the program alone, VASP made r²SCAN+rVV10 single points on the same structures for 1099 steps of smaller fragments without spin. Its barriers differed from our DFT code's by a mean 0.004 eV (0.6% of their mean size), and by at most 0.03."], "outcome": "The top is a saddle that was converged on DFT's forces, with a negative curvature along its mode. DFT relaxations from its two sides gave the structures before and after it. Those could stop at 0.05 eV/Å, so either may be a shelf and no true minimum.", "top_above_the_reactants_eV": {"rev-vdW-DF2": 1.15, "r²SCAN+rVV10": 1.17, "optB88-vdW": 1.21, "RPBE": 1.4, "range": "0.25 eV, 20% of their mean size (0.06 eV without RPBE)"}, "reaction_energy_eV": {"rev-vdW-DF2": 0.29, "r²SCAN+rVV10": 0.28, "optB88-vdW": 0.36, "RPBE": 0.52, "range": "0.24 eV, 66% of their mean size (0.08 eV without RPBE)", "signs": "agree"}, "rates": {"about": "By transition-state theory, at kT/h over the highest in free energy of the top and the two sides, with no tunnelling, diffusion or count of equivalent paths. Where two fragments meet, a constant is per site, and is to be multiplied by both coverages. The adsorbate's atoms vibrate harmonically on a rigid slab, with imaginary modes and those under 50 cm⁻¹ raised to that, which understates the entropy of what is loosely bound.", "°C": [200, 300, 400], "forward": {"rev-vdW-DF2_zero_point_change_to_the_top_eV": -0.08, "rev-vdW-DF2_prefactor_over_the_top_at_300_°C_per_s": "1.8e+12", "log10_rate_constant_per_s": {"rev-vdW-DF2": [0.7, 2.8, 4.2], "r²SCAN+rVV10": [0.5, 2.6, 4.1], "optB88-vdW": [0.2, 2.3, 3.8], "RPBE": [-1.9, 0.6, 2.4], "range": [2.6, 2.2, 1.8], "range_without_RPBE": [0.5, 0.5, 0.4]}}, "backward": {"rev-vdW-DF2_zero_point_change_to_the_top_eV": 0.01, "rev-vdW-DF2_prefactor_over_the_top_at_300_°C_per_s": "6.4e+12", "log10_rate_constant_per_s": {"rev-vdW-DF2": [3.5, 5.1, 6.3], "r²SCAN+rVV10": [3.1, 4.8, 6.0], "optB88-vdW": [3.6, 5.2, 6.3], "RPBE": [3.2, 4.9, 6.1], "range": [0.5, 0.4, 0.3], "range_without_RPBE": [0.5, 0.4, 0.3]}}}, "in_rev-vdW-DF2": {"apart": {"HCOO*": "O to 1 Rh (×2)", "HCO*": "C to 2 Rh; O to 1 Rh", "O*": "O to 3 Rh"}, "along_the_path": {"before": {"eV_against_the_top_on_the_structures_mesh": -1.11, "parting_C2–O4_Å": 1.27, "bonded": "O to 1 Rh (×2)"}, "top": {"eV_against_the_top_on_the_structures_mesh": 0.0, "parting_C2–O4_Å": 1.78, "bonded": "O to 1 Rh; C to 1 Rh; O to 3 Rh"}, "after": {"eV_against_the_top_on_the_structures_mesh": -0.8, "parting_C2–O4_Å": 2.94, "bonded": "O to 1 Rh; C to 2 Rh; O to 3 Rh"}}, "at_the_top": {"bonds_to_the_slab_Å": {"O1–Rh(s)": [2.15], "C2–Rh(s)": [2.02], "O4–Rh(s)": [2.03, 2.12, 2.14]}, "own_bonds_Å": {"O1–C2": 1.25, "C2–H3": 1.1, "C2–O4": 1.78}, "bader_charge_e": -0.81, "bader_charges_e": {"O1": -1.05, "C2": 0.9, "H3": 0.12, "O4": -0.77}, "work_function_eV": {"clean": 5.43, "with_it": 5.28}, "d_band_centre_of_the_bonded_atoms_when_clean_eV": -1.77, "largest_move_of_a_slab_atom_Å": 0.15, "wavenumbers_cm-1": "379i 158 192 287 326 399 454 564 884 1151 1401 2973", "structure_Å": "O1 0.00 0.00 2.10; C2 -0.62 -1.08 1.99; H3 -1.10 -1.56 2.86; O4 0.40 -2.41 1.41; Rh(s) 0.30 0.64 0.07; Rh(s) -1.11 -1.67 0.12; Rh(s) 0.31 -4.07 0.06; Rh(s) 1.73 -1.73 0.03"}}, "run_times": ["a search for a fragment's poses with the learned potential PET-MAD (68 atoms): 544 s on 16 vCPUs (AMD EPYC).", "a search for a step's saddles with the learned potential PET-MAD (68 atoms): 1,061 s on 16 vCPUs (AMD EPYC).", "rev-vdW-DF2 search for a saddle and its ends in our DFT code, with the learned potential PET-MAD choosing the steps (68 atoms): 782 s on 16 vCPUs (AMD EPYC).", "rev-vdW-DF2 relaxation of a slab in our DFT code (64 atoms): 27 s on 16 vCPUs (AMD EPYC).", "rev-vdW-DF2 single point on a slab in our DFT code, with a search for lower electronic states, 3 runs (64 to 68 atoms): 21 to 298 s each on 16 vCPUs (AMD EPYC).", "r²SCAN+rVV10 single point on a slab in our DFT code, with a search for lower electronic states, 2 runs (64 to 68 atoms): 103 to 187 s each on 16 vCPUs (AMD EPYC).", "optB88-vdW single point on a slab in our DFT code, with a search for lower electronic states, 2 runs (64 to 68 atoms): 43 to 49 s each on 16 vCPUs (AMD EPYC).", "RPBE single point on a slab in our DFT code, with a search for lower electronic states, 2 runs (64 to 68 atoms): 26 to 35 s each on 16 vCPUs (AMD EPYC).", "searches for saddles and their ends with a learned potential, and not DFT (68 atoms): 21 s on one shared H100.", "rev-vdW-DF2 force constants of an adsorbate by finite differences in our DFT code (68 atoms): 247 s on 16 vCPUs (AMD EPYC)."]}